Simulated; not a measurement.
{"film": "amorphous Y₂Si₂O₇", "guest": "Al", "charge": "+3", "method": "Plane-wave PAW DFT in our DFT code, at Γ, in fixed periodic cells with one added atom of the guest. Many starts were proposed by a learned potential, and r²SCAN found every structure here, with a cutoff of 330 eV, coarse grids and a held total spin. Energies are single points at those structures, with a free spin and the program's search for lower electronic states, in r²SCAN, r²SCAN+rVV10 and PBEsol at 570 eV, and in HSE06 and DD-PBE0 at 510 eV. (The cutoffs are smooth, and the program's warnings quote their upper ends, 10% higher.) Another method may prefer another site, spin or path than r²SCAN's. DD-PBE0 is PBE0 with 1/ε∞ of exact exchange, here 0.32. A full shell with a wide gap was tested for a magnetic state only in r²SCAN. There is no spin–orbit coupling, and no thermal or zero-point term. A cell's highest filled and lowest empty Kohn–Sham levels are given where they lie at the guest, shifted for its images, which can put them outside the gap.", "cells": "The film is modelled by 5 periodic cells, with no surface, which were chosen from 8 for a low energy and a wide gap. They were quenched from the melt, with springs to keep hot anions from pairing: 5 by the learned potential NEP89, under 1 GPa, at a median of about 9 K/ps. The learned potential PET-MAD-S 1.6 then annealed each briefly and kept whichever of 210 or more local disturbances lowered it, and r²SCAN+rVV10 relaxed it to zero stress. This record uses 2 of them.", "check_against_measurements": "This film and charge haven't been checked. In the method's main check, which it missed, singly charged ions' barriers in SiO₂ and As₂Se₃ were about a quarter too low. Six looser comparisons were from 56% too low to 31% too high, and four disputed or doubtful measurements were missed by factors of 2 to 9.", "known_errors": "Cells' barriers scatter by a median 21% of their mean. A missed chain leaves a barrier too high, and a missed site too low. Searched twice as hard from another seed, 11 barriers under 2.8 eV moved by a mean of 7% (37% at worst). Higher ones are usually too high: 11 moved by a mean of 12% (39% at worst), mostly downwards. The RPA, at r²SCAN's structures, differed from 113 full shells' barriers by a mean of 4%, and VASP's r²SCAN from 14 barriers by 1%. In cells four times as large, 9 barriers at charge +1 moved by a mean of 1.4%, and 3 other saddles weren't found again. Real films have rarer and deeper traps, and other defects, than a few small cells do.", "film_alone": {"atoms_in_a_cell": {"O": 70, "Si": 20, "Y": 20}, "density_g_per_cm3": 4.04, "r²SCAN_permittivity_at_Γ_as_a_median_of_three_cells": {"static": 10.99, "optical": 3.09}, "gap_at_Γ_eV": {"r²SCAN": 4.9, "r²SCAN+rVV10": 4.79, "PBEsol": 4.26, "HSE06": 6.02, "DD-PBE0": 7.46}}, "definitions": "A cell's barrier is the highest top on the lowest chain of hops found that takes the guest from its lowest site to a site at least 10 Å away, and counts from the lowest site. The search, in r²SCAN, pulled the guest from the low sites in many directions, ran elastic bands between some of them, converged the saddles that mattered, and relaxed to both sides of each. The other methods were run only at the first site and r²SCAN's one or two highest tops, so they can miss their own highest. It's that atom's own barrier, with no field and no other defect. The charge is the whole cell's, and the barrier has no correction for its images. The film's strain energy is that of its atoms as they stand, with the guest taken away, over the untouched film. Its lasting change compares the last site with the first, each emptied and relaxed. Two of the film's atoms count as bonded up to 0.33 Å over their covalent radii's sum, unless both are Si, Ge, B or P and they share two or more N, O or C neighbours. A bond is listed as broken or made only if their distance also changes by over 0.5 Å, and a metal's contacts with metals, Si or Ge aren't listed.", "this_charge's_mean_energy_over_the_stablest_at_mid-gap_eV": {"r²SCAN": 0.0, "HSE06": 0.0}, "mean_barrier_eV": {"r²SCAN": 3.91, "r²SCAN+rVV10": 3.9, "PBEsol": 3.65, "HSE06": 3.93, "DD-PBE0": 3.96}, "methods_spread_percent_of_r²SCAN's": 8, "methods_agree_on_the_cells'_order": true, "rates": {"about": "log₁₀ of the rate a second of such a move, from each method's mean barrier, with an assumed prefactor of 10¹³ a second, no field, and the film and the charge unchanged. An error of 0.2 eV is 1.5 powers of ten at 400 °C.", "100 °C": {"r²SCAN": -39.8, "r²SCAN+rVV10": -39.7, "PBEsol": -36.3, "HSE06": -40.1, "DD-PBE0": -40.5, "r²SCAN's_slowest_and_fastest_cells": [-45.7, -33.8]}, "400 °C": {"r²SCAN": -16.3, "r²SCAN+rVV10": -16.2, "PBEsol": -14.3, "HSE06": -16.4, "DD-PBE0": -16.6, "r²SCAN's_slowest_and_fastest_cells": [-19.6, -12.9]}}, "by_cell": {"cell 1": {"search": "20 paths that a learned potential proposed, 636 pulls (16 of them drawing together atoms of the film that had lost a bond) and 16 bands met 317 sites and 91 converged saddles, in 28,093 force calls, of which the last 7,339 gained little or nothing. It had gone on from a lower site that was found after it first ended.", "barrier_eV": {"r²SCAN": 4.35, "r²SCAN+rVV10": 4.3, "PBEsol": 3.93, "HSE06": 4.42, "DD-PBE0": 4.47, "RPA on r²SCAN's orbitals, at Γ only, with a screening cutoff of 400 eV": 4.4}, "r²SCAN": {"lowest_site": {"film's_bonds_changed": {"broken": {"Y–O": 9, "Si–O": 1}, "made": {"Y–O": 6, "Si–O": 1}}, "neighbours_Å": "O 1.77, O 1.83, O 1.92, O 1.92, O 2.03", "guest's_Bader_charge_e": 2.58, "cell's_moment_μB": 0, "film's_strain_energy_eV": 6.7, "atoms_within_3.6_Å_of_the_guest_xyz": "O 1.73 0.30 -0.26; O -0.75 -0.71 1.51; O -0.26 1.87 0.31; O -0.58 0.37 -1.79; O 0.61 -1.90 -0.35; Si -1.73 2.54 0.14; Y 2.13 -0.64 -2.31; Y 1.97 2.49 -0.52; Si -1.23 1.68 -2.55; O -2.89 1.52 0.61; Y 2.88 -1.45 0.82; O 2.43 0.16 2.36; Si 0.35 -3.07 -1.48; Y -1.51 -2.92 0.97"}, "highest_top": {"distance_from_the_lowest_site_Å": 9.5, "film's_bonds_changed_since_then": {"broken": {"Y–O": 20, "Si–O": 2}, "made": {"Y–O": 21, "Si–O": 2}}, "neighbours_Å": "O 1.74, O 1.77, O 1.82, O 2.04, O 2.10", "guest's_Bader_charge_e": 2.58, "cell's_moment_μB": 0, "film's_strain_energy_eV": 7.88, "atoms_within_3.6_Å_of_the_guest_xyz": "O -0.95 0.81 -1.21; O -0.05 -1.73 -0.38; O 0.58 0.01 1.72; O -1.74 -0.12 1.06; O 1.34 1.49 -0.63; Si -0.89 -0.40 2.42; O 2.63 -1.02 -0.14; Y 0.20 2.67 1.08; Si -1.27 -2.33 -1.33; Si -2.13 0.23 -2.19; Y 1.41 -2.61 1.15; O -1.48 -1.28 -2.59; Si 2.85 1.98 0.03; O 2.55 1.81 1.60; Y -0.14 2.58 -2.40; O -0.91 -1.96 2.80"}, "hops": [{"top_eV": 3.27, "neighbours_at_the_top_Å": "O 1.76, O 1.81, O 1.90, O 1.92, O 2.15", "next_site_eV": 1.78, "neighbours_there_Å": "O 1.71, O 1.78, O 1.81, O 1.84, O 2.47", "guest_moves_Å": 3.8, "film's_largest_move_Å": 2.8, "lesser_sites_passed": 7}, {"top_eV": 2.74, "neighbours_at_the_top_Å": "O 1.74, O 1.87, O 1.89, O 1.90, O 2.01", "next_site_eV": 1.63, "neighbours_there_Å": "O 1.75, O 1.90, O 1.90, O 1.91, O 1.94", "guest_moves_Å": 0.4, "film's_largest_move_Å": 1.2}, {"top_eV": 3.44, "neighbours_at_the_top_Å": "O 1.69, O 1.71, O 1.73", "next_site_eV": 1.89, "neighbours_there_Å": "O 1.71, O 1.76, O 1.78, O 1.81", "guest_moves_Å": 2.1, "film's_largest_move_Å": 1.4}, {"top_eV": 3.8, "neighbours_at_the_top_Å": "O 1.78, O 1.78, O 1.82, O 1.92, O 2.01", "next_site_eV": 3.25, "neighbours_there_Å": "O 1.70, O 1.76, O 1.78, O 1.82", "guest_moves_Å": 3.3, "film's_largest_move_Å": 1.7, "lesser_sites_passed": 5}, {"top_eV": 4.11, "neighbours_at_the_top_Å": "O 1.79, O 1.86, O 1.89, O 1.94, O 1.98, O 2.47", "next_site_eV": 3.15, "neighbours_there_Å": "O 1.77, O 1.85, O 1.86, O 1.88, O 1.95", "guest_moves_Å": 1.4, "film's_largest_move_Å": 1.8, "lesser_sites_passed": 1}, {"top_eV": 4.35, "neighbours_at_the_top_Å": "O 1.74, O 1.77, O 1.82, O 2.04, O 2.10", "next_site_eV": 3.81, "neighbours_there_Å": "O 1.70, O 1.74, O 1.77, O 1.77", "guest_moves_Å": 1.6, "film's_largest_move_Å": 1.0}], "film's_bonds_changed_at_the_end": {"broken": {"Y–O": 17, "Si–O": 2}, "made": {"Y–O": 23, "Si–O": 2}}, "lasting_change_in_the_film_eV": 0.65}}, "cell 2": {"search": "5 paths that a learned potential proposed, 1365 pulls (61 of them drawing together atoms of the film that had lost a bond) and 33 bands met 729 sites and 106 converged saddles, in 63,412 force calls, of which the last 14,679 gained little or nothing.", "barrier_eV": {"r²SCAN": 3.47, "r²SCAN+rVV10": 3.49, "PBEsol": 3.37, "HSE06": 3.44, "DD-PBE0": 3.46}, "r²SCAN": {"lowest_site": {"film's_bonds_changed": {"broken": {"Y–O": 29, "Si–O": 1}, "made": {"Y–O": 22, "Si–O": 2}}, "neighbours_Å": "O 1.78, O 1.83, O 1.91, O 1.94, O 1.99", "guest's_Bader_charge_e": 2.6, "cell's_moment_μB": 0, "highest_filled_level": {"over_the_film's_valence_edge_eV": -0.57, "share_on_the_guest": 0.01}, "film's_strain_energy_eV": 6.12, "atoms_within_3.6_Å_of_the_guest_xyz": "O 0.08 1.73 -0.38; O 0.73 -0.89 1.42; O -1.16 -1.06 -1.09; O 1.54 -0.27 -1.14; O -1.57 0.50 1.11; Si 0.39 2.83 0.75; O 0.37 1.99 2.21; Si -1.29 1.08 2.62; Si 3.03 0.42 -0.77; O 3.08 0.51 0.83; Si 0.88 -0.77 3.06; Si -2.42 -2.13 -0.87; Y -3.16 1.09 -0.52; O -1.96 1.53 -2.34; Y -1.15 -0.34 -3.33; Y 2.90 -1.72 1.10"}, "highest_top": {"distance_from_the_lowest_site_Å": 3.1, "film's_bonds_changed_since_then": {"broken": {"Y–O": 15, "Si–O": 2}, "made": {"Y–O": 14}}, "neighbours_Å": "O 1.73, O 1.75, O 1.82, O 1.83", "guest's_Bader_charge_e": 2.57, "cell's_moment_μB": 0, "film's_strain_energy_eV": 9.43, "atoms_within_3.6_Å_of_the_guest_xyz": "O 0.68 -1.56 0.30; O -0.87 0.80 1.30; O 0.94 1.47 -0.53; O -1.25 -0.14 -1.33; Si 1.67 2.14 0.78; O 2.11 0.94 1.81; O 0.91 0.08 -2.81; Y -2.95 0.41 0.39; Si 0.82 -2.92 -0.56; Y -0.99 2.08 -2.09; Si 0.04 -1.20 -2.90; O 0.19 -2.59 -2.07"}, "hops": [{"top_eV": 3.47, "neighbours_at_the_top_Å": "O 1.73, O 1.75, O 1.82, O 1.83", "next_site_eV": 2.56, "neighbours_there_Å": "O 1.73, O 1.74, O 1.79, O 1.85", "guest_moves_Å": 3.2, "film's_largest_move_Å": 2.2, "lesser_sites_passed": 3}, {"top_eV": 3.42, "neighbours_at_the_top_Å": "O 1.71, O 1.72, O 1.82, O 1.91", "next_site_eV": 2.29, "neighbours_there_Å": "O 1.76, O 1.81, O 1.81, O 1.85", "guest_moves_Å": 1.5, "film's_largest_move_Å": 1.6, "lesser_sites_passed": 1}, {"top_eV": 3.3, "neighbours_at_the_top_Å": "O 1.74, O 1.79, O 1.90, O 2.07", "next_site_eV": 2.41, "neighbours_there_Å": "O 1.79, O 1.81, O 1.85, O 1.95, O 2.01", "guest_moves_Å": 1.4, "film's_largest_move_Å": 1.4, "lesser_sites_passed": 2}, {"top_eV": 3.41, "neighbours_at_the_top_Å": "O 1.79, O 1.81, O 1.87, O 2.12, O 2.12, O 2.27", "next_site_eV": 0.13, "neighbours_there_Å": "O 1.83, O 1.87, O 1.87, O 1.89, O 2.04", "guest_moves_Å": 3.6, "film's_largest_move_Å": 2.3, "lesser_sites_passed": 8}, {"top_eV": 2.26, "neighbours_at_the_top_Å": "O 1.75, O 1.79, O 1.80, O 2.09", "next_site_eV": 0.85, "neighbours_there_Å": "O 1.82, O 1.84, O 1.85, O 1.95, O 2.04, O 2.46", "guest_moves_Å": 2.0, "film's_largest_move_Å": 1.3}, {"top_eV": 3.04, "neighbours_at_the_top_Å": "O 1.67, O 1.71, O 1.75", "next_site_eV": 2.43, "neighbours_there_Å": "O 1.74, O 1.81, O 1.93, O 1.93, O 2.07", "guest_moves_Å": 2.3, "film's_largest_move_Å": 2.1, "lesser_sites_passed": 1}], "film's_bonds_changed_at_the_end": {"broken": {"Y–O": 14}, "made": {"Y–O": 19}}, "lasting_change_in_the_film_eV": -1.04}}}, "run_times": ["further relaxations at one charge, in r²SCAN at the searches' cutoff, in our DFT code, 2 runs (111 atoms): 1,643 to 2,406 s each on 8 vCPUs (AMD EPYC, Intel Xeon).", "a stretch of the search for hops, in r²SCAN at the searches' cutoff, in our DFT code, 9 runs (111 atoms): 926 to 8,122 s each on 8 vCPUs (AMD EPYC).", "searches for saddles and their ends with a learned potential, and not DFT, 6 runs (111 atoms): 487 to 870 s each on one shared H100.", "saddles from proposed paths, in r²SCAN at the searches' cutoff, in our DFT code, 2 runs (111 atoms): 3,503 to 9,504 s each on 8 vCPUs (AMD EPYC).", "a stretch of the search for hops, in r²SCAN at the searches' cutoff, in our DFT code, 5 runs (111 atoms): 1,779 to 8,007 s each on 16 vCPUs (AMD EPYC, Intel Xeon, Intel Xeon 6975P-C).", "bands that could complete a lower chain, in r²SCAN at the searches' cutoff, in our DFT code (111 atoms): 38 s on one H100.", "relaxations of the film with the guest taken out, in r²SCAN at the searches' cutoff, in our DFT code, 3 runs (110 atoms): 157 to 429 s each on 4 vCPUs (AMD EPYC, AMD EPYC 9755).", "single points in r²SCAN, with the search for lower states, in our DFT code, 9 runs (110 to 111 atoms): 203 to 704 s each on 8 vCPUs (AMD EPYC, AMD EPYC 9755, Intel Xeon).", "a stretch of the search for hops, in r²SCAN at the searches' cutoff, in our DFT code, 3 runs (111 atoms): 364 to 3,210 s each on one H100.", "saddles from proposed paths, in r²SCAN at the searches' cutoff, in our DFT code (111 atoms): 53 s on one H100.", "single points in r²SCAN, then r²SCAN+rVV10, then PBEsol, with the search for lower states, in our DFT code, 5 runs (111 atoms): 143 to 176 s each on 8 vCPUs (AMD EPYC, AMD EPYC 9755, Intel Xeon).", "single points in HSE06, then DD-PBE0, with the search for lower states, in our DFT code, 4 runs (111 atoms): 15 to 23 s each on one H100.", "single points in HSE06, then DD-PBE0, with the search for lower states, in our DFT code (111 atoms): 248 s on 16 vCPUs (Intel Xeon 6975P-C).", "single point with r²SCAN, then the RPA, in our DFT code, 2 runs (111 atoms): 40 to 48 s each on one H100."]}